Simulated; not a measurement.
{"material": "amorphous Ge₃₅Sb₂₅Te₄₀", "family": "selector and phase-change alloys", "design": {"base": "Ge", "second": "Sb", "second_percent": 25, "third": "Te", "third_percent": 40, "fourth": null, "fourth_percent": 0}, "nominal_atomic_percent": {"Ge": 35.0, "Sb": 25.0, "Te": 40.0}, "method": "One cell of this glass, which learned potentials quenched from the melt and DFT then relaxed. One cell's values scatter about the glass's. The melts were cooled under a load, which was chosen to bring six trial glasses near their measured densities. So fast a quench leaves more disorder than a real glass has, and the composition may really crystallise or unmix. VASP then calculated the cells in r²SCAN+rVV10 at one k-point, without spin. A cell counts as relaxed if no force is over 0.15 eV/Å. A learned potential proposes how the ions follow a strain or a field, and directions in which it slides are pinned. That can leave one cell's modulus a fifth too high. The moduli are Voigt's averages, an upper bound. Neighbours are counted within 0.4 Å of the sum of their covalent radii but not across four-membered rings, and their means are over the atoms. The mean bond length averages each kind of bond's median. The formation energy is from the elements' crystals and molecules, whose runs had their own cutoff and k-meshes, with no correction. The electrons' responses are plain r²SCAN's. The spectrum is of independent electrons on a finer mesh, with the empty bands raised by HSE06's shift. Tauc's line is fitted where α is 100,000 to 400,000 per cm. The index is at 1550 nm, from that spectrum alone. The index leaves out the defects' absorption, below the Tauc gap or under 0.25 eV in r²SCAN. A nearly gapless cell's index can be a fifth from the others'.", "check_against_measurements": {"summary": "Against measurements on chalcogenide films and glasses, this method's mean error, and its root-mean-square error in a change, were: density 3% low and 4% (32 cases, and 1 with no value); Young's modulus 14% low and 20% (32 cases); index 7% high and 11% (18 cases); dielectric constant κ 4% high and 24% (8 cases, and 2 with no value); Tauc gap 22% low and 29% (27 cases). Over amorphous materials of all sorts, they were 1% high and 2% for 50 bond lengths, and 1% high and 13% for 53 coordination numbers. Between like materials the Tauc gap did no better than predicting no change. There were too few cases to judge dielectric constant κ. No formation energy or thermal conductivity was compared.", "properties": {"density": {"bar": "met", "least_change_taken_as_resolved": "10%"}, "Young's modulus": {"bar": "missed, with an error in a change of 20%, against a bar of 13% and 44% for predicting no change", "least_change_taken_as_resolved": "22%"}, "refractive index": {"bar": "missed, with an error in a change of 11%, against a bar of 3.5% and 22% for predicting no change", "least_change_taken_as_resolved": "13%"}, "mean bond length": {"bar": "missed, with an error in a change of 2.7% among films, against a bar of 2% and 22% for predicting no change", "least_change_taken_as_resolved": "4%"}, "mean coordination number": {"bar": "missed, with an error in a change of 13% (15% among films), against a bar of 10% and 69% for predicting no change", "least_change_taken_as_resolved": "17%"}}, "failed": {"Tauc gap, between like materials": "an error in a change of 29%, against a bar of 9% and 24% for predicting no change"}}, "atoms_in_the_cell": {"Ge": 36, "Sb": 26, "Te": 41}, "density_g_per_cm3": 5.697, "youngs_modulus_gpa": 32.674, "mean_coordination": 3.126, "mean_bond_length_angstrom": 2.732, "formation_energy_ev_per_atom": 0.078, "bulk_modulus_gpa": 25.102, "shear_modulus_gpa": 12.733, "failures": [], "structure_from_the_learned_potential": {"cubic_cell_side_angstrom": 14.727, "positions_angstrom": {"Ge": [[8.376, 12.813, 8.582], [9.035, 11.624, 4.543], [3.546, 3.592, 10.957], [12.332, 11.315, 2.684], [6.575, 0.16, 5.994], [14.037, 12.033, 8.755], [11.417, 5.109, 1.35], [7.489, 6.549, 1.324], [1.08, 4.311, 13.987], [0.268, 10.506, 12.228], [12.155, 14.459, 14.03], [4.323, 10.215, 10.687], [14.268, 9.552, 5.018], [8.672, 9.53, 13.403], [4.842, 4.118, 4.924], [3.21, 4.887, 8.883], [0.447, 7.742, 6.417], [1.244, 8.805, 8.557], [8.938, 9.036, 7.467], [8.56, 0.356, 9.43], [5.275, 5.335, 7.532], [12.166, 13.804, 8.731], [4.556, 1.562, 5.26], [14.069, 5.574, 6.959], [6.853, 0.803, 11.071], [1.779, 7.437, 2.579], [2.572, 13.498, 2.86], [7.473, 2.583, 2.418], [10.208, 14.099, 12.549], [5.994, 3.072, 11.164], [1.057, 9.755, 3.048], [8.159, 11.392, 10.504], [8.413, 10.11, 2.453], [0.567, 5.463, 1.62], [8.124, 9.065, 9.785], [5.02, 9.454, 2.425]], "Sb": [[14.545, 6.169, 12.311], [10.793, 14.516, 1.64], [4.838, 14.143, 10.177], [1.496, 3.87, 7.138], [10.378, 12.851, 6.851], [11.311, 3.657, 12.037], [9.73, 4.738, 8.218], [5.893, 12.924, 7.686], [13.72, 4.181, 10.377], [13.264, 2.177, 13.674], [13.102, 6.494, 2.878], [5.915, 12.006, 11.849], [8.16, 5.801, 12.465], [1.295, 1.28, 8.348], [3.131, 2.27, 1.124], [2.725, 9.391, 12.638], [7.182, 5.056, 9.765], [14.645, 11.327, 1.187], [11.651, 9.38, 4.49], [5.696, 7.982, 10.161], [2.118, 14.01, 13.171], [3.09, 10.795, 8.355], [11.341, 10.195, 7.259], [7.674, 14.623, 13.45], [0.004, 1.552, 3.681], [6.264, 3.883, 13.685]], "Te": [[5.304, 4.249, 2.101], [11.878, 6.021, 13.648], [7.645, 13.792, 3.838], [6.433, 11.045, 0.941], [1.39, 2.042, 11.207], [1.671, 3.816, 3.396], [0.778, 0.352, 1.011], [7.449, 3.648, 5.007], [7.2, 10.397, 6.031], [1.6, 12.774, 9.837], [4.473, 0.983, 13.561], [4.782, 0.35, 2.504], [8.876, 6.664, 6.368], [8.766, 2.385, 14.175], [3.335, 10.76, 4.027], [6.783, 7.909, 3.636], [12.276, 6.236, 8.83], [13.776, 9.596, 9.944], [13.885, 13.04, 12.536], [9.149, 4.827, 2.733], [9.702, 8.271, 0.922], [8.475, 1.644, 7.201], [9.986, 8.087, 11.301], [12.445, 2.682, 1.602], [2.14, 0.21, 5.248], [3.51, 5.249, 13.047], [12.592, 4.688, 4.96], [12.446, 13.716, 3.79], [2.986, 11.632, 14.475], [6.463, 7.906, 13.208], [10.911, 0.912, 10.49], [10.558, 11.705, 11.543], [3.749, 7.76, 0.964], [2.582, 6.997, 5.091], [10.345, 11.745, 0.98], [2.104, 7.027, 10.279], [13.243, 1.102, 7.443], [4.392, 2.086, 8.056], [4.905, 8.028, 7.412], [13.865, 9.172, 14.274], [0.121, 11.808, 6.19]]}}, "structure_relaxed_by_dft": {"cubic_cell_side_angstrom": 14.751, "positions_angstrom": {"Ge": [[8.398, 12.958, 8.555], [9.229, 11.671, 4.508], [3.62, 3.272, 11.375], [12.46, 11.186, 2.677], [6.519, 14.737, 5.891], [13.818, 11.877, 8.873], [11.023, 5.09, 1.425], [7.462, 6.301, 1.618], [0.838, 4.534, 14.009], [0.453, 10.438, 12.175], [12.206, 14.541, 13.951], [4.451, 10.302, 10.781], [14.4, 9.614, 5.162], [8.688, 9.45, 13.622], [4.187, 3.807, 4.622], [3.282, 4.558, 9.117], [0.599, 7.752, 6.46], [1.427, 8.63, 8.661], [9.149, 9.175, 7.58], [8.558, 0.561, 9.189], [5.364, 5.547, 7.951], [12.349, 14.121, 8.372], [4.473, 1.377, 5.3], [14.121, 5.639, 6.965], [6.959, 1.015, 10.972], [1.727, 7.472, 2.626], [2.328, 13.363, 2.865], [7.531, 2.334, 2.577], [10.341, 14.306, 12.315], [6.227, 3.321, 11.181], [1.109, 9.799, 3.149], [8.216, 11.549, 10.501], [8.511, 9.965, 2.52], [0.311, 5.678, 1.564], [8.26, 9.178, 9.871], [5.065, 9.483, 2.358]], "Sb": [[14.549, 6.255, 12.161], [10.674, 14.251, 1.459], [4.895, 14.255, 10.198], [1.598, 3.971, 7.134], [10.357, 13.101, 6.759], [11.432, 3.709, 12.206], [9.963, 4.782, 7.855], [5.89, 12.897, 7.755], [13.649, 4.173, 10.354], [13.445, 2.205, 13.817], [12.818, 6.532, 2.902], [6.026, 12.13, 11.924], [8.519, 5.849, 12.425], [1.126, 1.321, 8.181], [3.096, 2.113, 1.103], [2.911, 9.482, 12.791], [7.537, 5.203, 9.701], [0.024, 11.305, 1.203], [11.784, 9.381, 4.646], [5.843, 8.076, 10.304], [1.89, 14.086, 12.892], [3.149, 10.742, 8.456], [11.468, 10.506, 7.341], [7.852, 14.681, 13.262], [14.436, 1.666, 3.355], [6.514, 4.078, 13.72]], "Te": [[5.319, 3.91, 2.155], [12.056, 6.053, 13.692], [7.454, 13.533, 3.747], [6.618, 10.938, 0.84], [1.05, 2.012, 11.166], [1.353, 3.91, 3.287], [0.66, 0.283, 0.903], [6.435, 4.665, 5.748], [7.417, 10.463, 6.064], [1.555, 12.654, 9.913], [4.322, 1.241, 13.407], [4.589, 14.705, 2.238], [9.246, 6.937, 6.206], [8.592, 2.367, 14.66], [3.418, 10.854, 3.997], [6.726, 7.968, 3.727], [12.203, 6.339, 8.816], [13.996, 9.207, 10.098], [13.863, 12.894, 12.654], [8.949, 4.621, 3.282], [9.678, 7.962, 1.024], [8.401, 1.684, 6.85], [10.174, 8.305, 11.419], [12.186, 2.581, 1.654], [2.15, 0.072, 5.26], [3.349, 5.203, 13.187], [12.602, 4.701, 5.021], [12.379, 13.665, 3.647], [3.081, 11.836, 14.403], [6.58, 7.781, 13.249], [10.989, 1.022, 10.146], [10.589, 11.812, 11.582], [3.776, 7.642, 1.06], [2.69, 6.918, 5.058], [10.58, 11.454, 0.815], [2.351, 6.864, 10.371], [13.14, 1.551, 7.12], [4.296, 1.937, 7.995], [5.038, 8.133, 7.493], [14.138, 9.094, 14.343], [0.115, 11.908, 6.345]]}}, "run_times": ["melt and quench on a learned NEP in LAMMPS, and an anneal on PET-MAD-S 1.6, 6 runs (97 to 103 atoms): 795 to 1,189 s each on 4 vCPUs (AMD EPYC).", "r²SCAN+rVV10 relaxation in VASP, 6 runs (97 to 103 atoms): 461 to 2,907 s each on 16 vCPUs (AMD EPYC, Intel Xeon).", "a step, with no result, 4 runs: 44 to 7,585 s each on 16 vCPUs (AMD EPYC, Intel Xeon).", "r²SCAN+rVV10 elastic constants in VASP, 6 runs (97 to 103 atoms): 867 to 1,604 s each on 16 vCPUs (AMD EPYC).", "HSE06 levels in VASP, 4 runs (97 to 103 atoms): 206 to 276 s each on 16 vCPUs (AMD EPYC, Intel Xeon).", "r²SCAN optical spectrum in VASP, 4 runs (97 to 103 atoms): 366 to 655 s each on 16 vCPUs (AMD EPYC)."]}